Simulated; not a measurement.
{"formula": "Mg6Pd2In", "space_group": "Immm", "property": "Bader charges", "method": {"name": "r²SCAN, with Bader's analysis of the density", "program": "our DFT code", "known_error": "In our tests on over 100 crystals, our DFT code's and VASP's mean charges of an element differed by 0.01 e in the median, and by about 0.3 e at most, in perchlorates, where our DFT code's match a calculation with all the electrons."}, "notes": ["Sites are numbered by element in the order of the structure's list, and are given only where an element's atoms differ by 0.05 e or more.", "A Bader charge is not an oxidation state: in a salt it's usually smaller, and in an alloy it also counts how the atoms share the space.", "Our own script averages the atoms' charges, and gives any maximum of the density on a bond between two like atoms of a non-metal or metalloid to those atoms.", "Electrons between the atoms, as in an electride, count as an atom's unless the density has a maximum there."], "values": {"mean_charges_e": {"Mg": 1.41, "Pd": -2.98, "In": -2.47}, "charges_of_unlike_sites_e": {"Mg1": 1.4, "Mg2": 1.37, "Mg3": 1.44, "Pd1": -2.83, "Pd2": -3.13, "In1": -1.38, "In2": -3.55}, "mean_basin_volumes_Å3": {"Mg": 8.5, "Pd": 41.2, "In": 48.6}}, "structure": {"cell": {"a": 8.543, "b": 8.739, "c": 9.77}, "sites": [["Mg", "8l", 0, 0.1962, 0.1606], ["Mg", "8m", 0.2949, 0, 0.2479], ["Mg", "8n", 0.3141, 0.2967, 0], ["Pd", "4e", 0.1749, 0, 0], ["Pd", "4i", 0, 0, 0.3593], ["In", "2b", 0, 0.5, 0.5], ["In", "2d", 0.5, 0, 0.5]], "relaxed_in": "r²SCAN", "starting_structure": "a calculated one from the Alexandria database"}, "ground_state": {"method": "r²SCAN", "program": "our DFT code", "energy_above_hull_meV_per_atom": 21, "magnetic_order": "none"}, "run_times": {"this_property": ["Our DFT code, r²SCAN single point with Bader charges (18 atoms, 256 k-points): 18 s on 16 vCPUs (AMD EPYC)."]}}